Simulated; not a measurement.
{"material": "amorphous Sc₀.₉Ta₀.₁O₁.₆ on 4H-SiC", "family": "amorphous insulators on GaN and silicon carbide", "design": {"channel": "4H-SiC", "host": "Sc", "guest": "Ta", "share": 0.1, "nitrogen": 0}, "what": "one cell of amorphous Sc₀.₉Ta₀.₁O₁.₆", "formula": "Sc36Ta4O64", "method": "Quenched from the melt with the learned potential PET-MAD, which also gave the vibrations, and relaxed with its cell in r²SCAN (our DFT code). The gap with vibrations is from one snapshot, so its difference from the gap at rest is noisy. A gap is at Γ. It passes over one filled level for every 20 anions, and up to as many empty ones that are spread over fewer than ten atoms. The number of empty levels that are passed over is 1 in r²SCAN, 2 in HSE06, and in dielectric-dependent PBE0 2 at rest and 1 in the snapshot. So those four gaps may not all end on the same level. With 1 empty level passed over in each, and the same filled ones, the gaps would be 4.08, 5.21, 5.88 and 5.67 eV. Our DFT code is version 0.2.0, and VASP is version 6.6.1, in our patched build r10. PET-MAD gives forces in two ways, as the gradient of its energy and by a quicker direct prediction, which needn't agree with it. This cell was quenched with the gradient, and the glasses in the method's own check against measurements with the direct forces. The optical permittivity is from r²SCAN in VASP.", "check_against_measurements": {"summary": "Barriers for holes were compared with 18 photoemission values from three groups, mostly of simple oxides on GaN. A change of insulator within one group's values was 0.63 eV off, against 1.03 eV for predicting no change, but among the metal oxides alone it was hardly better than predicting no change. Barriers for electrons failed the same check (1.6 eV off, no better than no change), and oxynitrides, the interface's own dipole and the other properties are unchecked.", "properties": {"barrier for holes": {"bar": "missed, with an error in a change of 0.63 eV, where 0.5 was allowed and predicting no change gives 1.03", "least_change_taken_as_resolved": "0.65 eV"}}, "failed": {"barrier for electrons": "an error in a change of 1.63 eV, against a bar of 0.50 and 1.60 for predicting no change"}}, "known_limit": "Against 12 measured cases on GaN and SiC, ten of this method's conduction edges were within about 0.8 eV, as often high as low. MgO's was about 3 eV too low, and that of an oxide of Al and Ti 1.5 eV too high. So a change in the barrier for electrons between insulators was no better than predicting none.", "caveats": ["By our own rule, a cell is partly crystallised if its cations' strongest Bragg peak is over half a perfect crystal's. Glassy ones have 0.15 to 0.4 of it, and some lie between.", "The hybrid's gaps of these glasses can miss those of real films by about 2 eV either way. Silica's is 9.9 eV against a measured 8.9 (Afanas'ev and Stesmans, 2000), and MgO's barriers on GaN are 2.3 eV for holes and 0.1 for electrons, against a measured 1.2 and 2.8 (Supardan and colleagues, 2019)."], "quench_ps": 14.1, "partly_crystallised": false, "density_g_cm3": 4.314, "optical_permittivity_zz": 4.172, "gap_ev": {"r2scan": 4.081, "hse06": 5.268, "dielectric_dependent_pbe0": 5.938, "dielectric_dependent_pbe0_with_vibrations": 5.672}, "cations": {"Sc": {"anions_around": 5.972, "median_bond_angstrom": 2.112}, "Ta": {"anions_around": 5.5, "median_bond_angstrom": 1.942}}, "largest_force_left_ev_angstrom": 0.033, "structure_from_learned_potential": {"lattice_angstrom": [[10.913, 0.0, 0.0], [0.0, 10.913, 0.0], [0.0, 0.0, 10.913]], "sites_fractional": [["O", 0.5161, 0.6716, 0.0972], ["O", 0.8003, 0.3377, 0.215], ["O", 0.707, 0.6022, 0.7571], ["O", 0.7227, 0.7383, 0.988], ["O", 0.214, 0.48, 0.3845], ["O", 0.2618, 0.5488, 0.6198], ["Sc", 0.5326, 0.9988, 0.8405], ["Sc", 0.2038, 0.6306, 0.2558], ["Sc", 0.0993, 0.5462, 0.7179], ["O", 0.4578, 0.1124, 0.5264], ["Sc", 0.2999, 0.2725, 0.8504], ["O", 0.4951, 0.9027, 0.9992], ["O", 0.9598, 0.3462, 0.0278], ["Sc", 0.7031, 0.6891, 0.1815], ["Sc", 0.3081, 0.2315, 0.556], ["O", 0.7956, 0.9257, 0.1524], ["Sc", 0.8118, 0.5884, 0.9135], ["Ta", 0.3658, 0.5342, 0.4841], ["O", 0.6284, 0.1682, 0.0585], ["O", 0.0851, 0.5813, 0.1144], ["Sc", 0.7258, 0.895, 0.3766], ["Sc", 0.0815, 0.1966, 0.1008], ["Sc", 0.4276, 0.781, 0.2292], ["O", 0.5965, 0.8375, 0.246], ["O", 0.9809, 0.4875, 0.5708], ["O", 0.4407, 0.3605, 0.9496], ["Sc", 0.9536, 0.8077, 0.7073], ["O", 0.2701, 0.7872, 0.1191], ["O", 0.3128, 0.2043, 0.3577], ["O", 0.8399, 0.5669, 0.1008], ["Sc", 0.3076, 0.9636, 0.0335], ["O", 0.083, 0.339, 0.2372], ["O", 0.24, 0.126, 0.713], ["O", 0.9238, 0.4764, 0.8051], ["Sc", 0.4947, 0.489, 0.1093], ["O", 0.8709, 0.0104, 0.4031], ["Sc", 0.6229, 0.9916, 0.1316], ["O", 0.1952, 0.6622, 0.8305], ["O", 0.1327, 0.2426, 0.5214], ["Sc", 0.9948, 0.3095, 0.8418], ["O", 0.0863, 0.7317, 0.3617], ["O", 0.9265, 0.5047, 0.3325], ["O", 0.4245, 0.3018, 0.7101], ["Sc", 0.985, 0.951, 0.2329], ["Sc", 0.2786, 0.3545, 0.2364], ["Sc", 0.4422, 0.9216, 0.5352], ["Sc", 0.8581, 0.8676, 0.9869], ["O", 0.3888, 0.101, 0.9125], ["O", 0.6239, 0.5341, 0.2516], ["O", 0.3244, 0.5135, 0.1636], ["Sc", 0.8083, 0.1696, 0.3159], ["O", 0.9462, 0.721, 0.8761], ["Sc", 0.6555, 0.7012, 0.602], ["Sc", 0.8083, 0.4717, 0.6565], ["O", 0.9308, 0.9629, 0.8287], ["O", 0.0883, 0.1573, 0.9113], ["O", 0.8155, 0.2268, 0.8873], ["O", 0.3473, 0.8991, 0.378], ["O", 0.4294, 0.3747, 0.479], ["O", 0.369, 0.6586, 0.3572], ["O", 0.8263, 0.7817, 0.5872], ["O", 0.1633, 0.0299, 0.1461], ["Sc", 0.0453, 0.3788, 0.4352], ["Sc", 0.577, 0.2482, 0.6044], ["O", 0.6755, 0.3583, 0.7031], ["O", 0.8122, 0.7397, 0.3285], ["O", 0.601, 0.8493, 0.504], ["Ta", 0.9647, 0.465, 0.1631], ["O", 0.0647, 0.9532, 0.6332], ["Sc", 0.4463, 0.2081, 0.0618], ["Sc", 0.7291, 0.4416, 0.3587], ["O", 0.9374, 0.1214, 0.1865], ["Ta", 0.1151, 0.0356, 0.7859], ["O", 0.4177, 0.0489, 0.1733], ["O", 0.9497, 0.1573, 0.7012], ["O", 0.6553, 0.0972, 0.7007], ["O", 0.3034, 0.8305, 0.6111], ["Sc", 0.7472, 0.3054, 0.0431], ["O", 0.6638, 0.4527, 0.9698], ["O", 0.483, 0.6192, 0.5839], ["Sc", 0.5083, 0.1961, 0.3439], ["O", 0.1567, 0.3788, 0.7958], ["Sc", 0.1224, 0.7336, 0.9867], ["O", 0.1107, 0.9959, 0.3939], ["O", 0.4741, 0.3202, 0.2089], ["O", 0.7144, 0.9865, 0.9039], ["O", 0.9081, 0.254, 0.4432], ["O", 0.0601, 0.7096, 0.6032], ["Sc", 0.2648, 0.0405, 0.2982], ["Sc", 0.1607, 0.8395, 0.4959], ["Sc", 0.549, 0.7365, 0.9271], ["Sc", 0.3494, 0.6906, 0.7254], ["O", 0.1878, 0.9164, 0.8859], ["Sc", 0.5464, 0.4422, 0.819], ["O", 0.5081, 0.8382, 0.7589], ["O", 0.6526, 0.2821, 0.4309], ["O", 0.4574, 0.6001, 0.8476], ["O", 0.0104, 0.8436, 0.0819], ["Ta", 0.8034, 0.0916, 0.7912], ["Sc", 0.0032, 0.1067, 0.5102], ["O", 0.7443, 0.5592, 0.5075], ["Sc", 0.9269, 0.6604, 0.456], ["O", 0.644, 0.0715, 0.3035], ["O", 0.2584, 0.2573, 0.0763]]}, "structure_after_r2scan": {"lattice_angstrom": [[10.855, -0.003, 0.228], [-0.003, 11.003, 0.027], [0.228, 0.027, 10.852]], "sites_fractional": [["O", 0.5157, 0.6674, 0.1008], ["O", 0.8019, 0.3398, 0.2195], ["O", 0.7007, 0.6022, 0.7673], ["O", 0.7238, 0.7389, 0.9949], ["O", 0.2109, 0.4818, 0.3844], ["O", 0.2621, 0.5525, 0.6157], ["Sc", 0.5362, 0.9871, 0.8373], ["Sc", 0.2014, 0.6283, 0.2531], ["Sc", 0.0981, 0.5477, 0.7172], ["O", 0.4607, 0.1168, 0.5261], ["Sc", 0.3004, 0.2692, 0.8483], ["O", 0.4909, 0.8916, 0.9932], ["O", 0.9633, 0.345, 0.0278], ["Sc", 0.698, 0.6847, 0.1858], ["Sc", 0.308, 0.2368, 0.554], ["O", 0.7975, 0.9326, 0.1573], ["Sc", 0.8122, 0.5895, 0.9175], ["Ta", 0.3674, 0.5388, 0.4762], ["O", 0.63, 0.1721, 0.0625], ["O", 0.0828, 0.5806, 0.1144], ["Sc", 0.7248, 0.8992, 0.3654], ["Sc", 0.0815, 0.1986, 0.0992], ["Sc", 0.4239, 0.7884, 0.2198], ["O", 0.5943, 0.8393, 0.2409], ["O", 0.9796, 0.4933, 0.5716], ["O", 0.4394, 0.3537, 0.9457], ["Sc", 0.956, 0.8096, 0.7086], ["O", 0.2671, 0.7843, 0.1135], ["O", 0.3156, 0.2006, 0.3584], ["O", 0.8367, 0.561, 0.1021], ["Sc", 0.3042, 0.9607, 0.0272], ["O", 0.0815, 0.3402, 0.2379], ["O", 0.2444, 0.1265, 0.7081], ["O", 0.923, 0.4758, 0.8076], ["Sc", 0.4959, 0.4863, 0.1122], ["O", 0.8676, 0.0123, 0.4052], ["Sc", 0.6248, 0.9937, 0.1256], ["O", 0.1936, 0.6605, 0.8281], ["O", 0.1315, 0.2436, 0.5192], ["Sc", 0.9958, 0.3089, 0.8399], ["O", 0.0855, 0.7353, 0.3609], ["O", 0.9243, 0.5058, 0.3355], ["O", 0.4257, 0.3046, 0.705], ["Sc", 0.9889, 0.9531, 0.2336], ["Sc", 0.2774, 0.3524, 0.2407], ["Sc", 0.4421, 0.9269, 0.5251], ["Sc", 0.86, 0.8664, 0.9916], ["O", 0.3944, 0.0968, 0.9072], ["O", 0.6184, 0.531, 0.2597], ["O", 0.3207, 0.5077, 0.1606], ["Sc", 0.8078, 0.1719, 0.3218], ["O", 0.9474, 0.7213, 0.8773], ["Sc", 0.6498, 0.7112, 0.6109], ["Sc", 0.8056, 0.478, 0.6604], ["O", 0.9322, 0.9654, 0.8345], ["O", 0.0946, 0.1598, 0.9087], ["O", 0.8161, 0.226, 0.8929], ["O", 0.3425, 0.9022, 0.3759], ["O", 0.4246, 0.3787, 0.4671], ["O", 0.3631, 0.6636, 0.3498], ["O", 0.8272, 0.7772, 0.5957], ["O", 0.161, 0.0281, 0.143], ["Sc", 0.0422, 0.3802, 0.4375], ["Sc", 0.5818, 0.2412, 0.6103], ["O", 0.6784, 0.3559, 0.705], ["O", 0.8087, 0.7395, 0.3284], ["O", 0.6032, 0.8537, 0.502], ["Ta", 0.9628, 0.4622, 0.165], ["O", 0.0674, 0.9545, 0.6317], ["Sc", 0.4463, 0.2047, 0.0588], ["Sc", 0.7272, 0.4453, 0.3664], ["O", 0.9398, 0.1235, 0.1914], ["Ta", 0.1175, 0.0357, 0.7832], ["O", 0.4165, 0.0396, 0.1642], ["O", 0.9536, 0.1557, 0.705], ["O", 0.6601, 0.0934, 0.7063], ["O", 0.3084, 0.834, 0.613], ["Sc", 0.7462, 0.3099, 0.0479], ["O", 0.6583, 0.4538, 0.9747], ["O", 0.4836, 0.6208, 0.5752], ["Sc", 0.5113, 0.203, 0.346], ["O", 0.1589, 0.3777, 0.7901], ["Sc", 0.1219, 0.7299, 0.988], ["O", 0.1089, 0.9951, 0.3917], ["O", 0.4735, 0.3188, 0.2053], ["O", 0.7117, 0.9873, 0.9148], ["O", 0.906, 0.2539, 0.4491], ["O", 0.0635, 0.7116, 0.6033], ["Sc", 0.2644, 0.0432, 0.2925], ["Sc", 0.1664, 0.8398, 0.4924], ["Sc", 0.5529, 0.7267, 0.9251], ["Sc", 0.3508, 0.6879, 0.7222], ["O", 0.1883, 0.9166, 0.881], ["Sc", 0.5461, 0.4421, 0.8193], ["O", 0.5273, 0.8249, 0.7536], ["O", 0.6535, 0.2827, 0.4344], ["O", 0.4531, 0.5976, 0.8474], ["O", 0.0099, 0.8416, 0.0839], ["Ta", 0.805, 0.0916, 0.7983], ["Sc", 0.0028, 0.1069, 0.5099], ["O", 0.7419, 0.5626, 0.5131], ["Sc", 0.9248, 0.664, 0.457], ["O", 0.6412, 0.0748, 0.3011], ["O", 0.2607, 0.251, 0.0818]]}, "run_times": ["r²SCAN and HSE06 on the channel's crystal in our DFT code (8 atoms): 8 s on 16 vCPUs (Intel Xeon).", "melt and quench of the insulator on the channel with PET-MAD, 10 runs (279 atoms): 641 to 1,990 s each on 16 vCPUs (AMD EPYC, Intel Xeon).", "r²SCAN relaxation of the stack in our DFT code, 10 runs (375 atoms): 210 to 721 s each on 16 vCPUs (Intel Xeon).", "melt, quench and vibrations of the glass with PET-MAD, on its energy's gradient, 6 runs (104 atoms): 2,960 to 3,583 s each on 4 vCPUs (AMD EPYC).", "r²SCAN relaxation of the glass in our DFT code, 6 runs (104 atoms): 109 to 654 s each on 16 vCPUs (AMD EPYC, Intel Xeon).", "levels of the glass in our DFT code, once with HSE06 and twice with dielectric-dependent PBE0, 6 runs (104 atoms): 210 to 414 s each on 16 vCPUs (AMD EPYC)."]}